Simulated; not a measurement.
{"formula": "Cs2S2O8", "space_group": "P2_1/c", "property": "orbital make-up of the electronic states", "method": {"name": "r²SCAN, with Löwdin's projections of the states", "program": "our DFT code", "known_error": "In our tests on 61 crystals, our DFT code and VASP agreed within 0.05 eV on a centre and 1 point on a share nine times in ten, but another choice of orbitals often changes a share by 10 to 60% of itself, and typically moves a centre by 0.1 eV, or by 0.3 for an early metal's d and 0.7 for a metal's p."}, "notes": ["Our DFT code projects the states on free atoms' orbitals, made orthogonal by Löwdin's method, and our own script averages over energy, so counts and shares are approximate.", "A shell's centre is the mean energy of the middle 80% of its filled states, over all its element's atoms, and its marks are the means around their 10% and 90% points. Its count includes its share of the bonds, so a formally empty shell has one too.", "What a shell has below the lowest energy that is counted, as in the 2s bands of N, O and F, is left out, so its count can be short.", "Energies are from the valence-band top, and states are counted down to −12 eV, or −17 for Cs 5p. A shell may have gaps between its marks, so its centre is a mean and needn't be a level. Weight in a distant band can pull a mark far out, and the centre too.", "The shares of the highest filled and the lowest empty state are means over any states that are degenerate with them. Those within 0.3 eV can differ, since a flatter band nearby can outweigh that state.", "The rest of the states lies in shells that aren't named, such as most elements' outer s, or in no orbital, as between the atoms. Most metals' empty p shells aren't projected on, so their neighbours' counts and shares take in part of that weight.", "The empty d shell of Cs isn't projected on, so the other atoms' shares take in part of that weight.", "These states are calculated without spin–orbit coupling, which would split Cs 5p.", "The remaining notes are on the crystal's structure and ground state.", "The gap in r²SCAN is typically 20 to 30% too narrow, by our tests."], "caution": "The crystal's structure or ground state is in some doubt; see the notes after the results.", "structure": {"cell": {"a": 6.466, "b": 8.428, "c": 9.923, "beta": 125.42}, "sites": [["Cs", "4e", 0.0871, 0.1232, 0.354], ["S", "4e", 0.4256, 0.6353, 0.6343], ["O", "4e", 0.2536, 0.5766, 0.6707], ["O", "4e", 0.3097, 0.1448, 0.7264], ["O", "4e", 0.3374, 0.7286, 0.025], ["O", "4e", 0.4117, 0.0184, 0.0231]], "relaxed_in": "r²SCAN", "starting_structure": "a calculated one from the Materials Project"}, "values": {"filled_shells": {"Cs 5p": {"electrons_per_atom": 6.0, "centre_eV": -5.44, "lower_mark_eV": -6.1, "upper_mark_eV": -4.4}, "S 3p": {"electrons_per_atom": 1.3, "centre_eV": -5.75, "lower_mark_eV": -8.3, "upper_mark_eV": -3.2}, "O 2p": {"electrons_per_atom": 4.7, "centre_eV": -2.78, "lower_mark_eV": -6.9, "upper_mark_eV": -0.2}}, "shares_within_0.3_eV_of_the_valence_band_top_percent": {"O 2p": 99, "the rest": 1}, "shares_within_0.3_eV_of_the_conduction_band_bottom_percent": {"O 2p": 83, "S 3p": 2, "the rest": 14}, "shares_of_the_highest_filled_state_percent": {"O 2p": 99, "the rest": 1}, "shares_of_the_lowest_empty_state_percent": {"O 2p": 82, "S 3p": 2, "the rest": 16}}, "ground_state": {"method": "r²SCAN", "program": "our DFT code", "energy_above_hull_meV_per_atom": 66, "magnetic_order": "none"}, "notes_on_the_results": {"notes": ["The highest energy at which Cs 5p holds most of the states is −5.08 eV, with no empty range between that and the next filled states.", "The remaining notes are on the crystal's structure and ground state.", "Learned potentials relaxed some other structures of this formula and put them higher, and DFT didn't calculate them, so one may still be lower."]}, "run_times": {"this_property": ["Our DFT code, r²SCAN single point with density of states (24 atoms, 36 k-points, 441-point k-mesh for the density of states): 39 s on 16 vCPUs (AMD EPYC)."]}}